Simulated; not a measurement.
{"formula": "RbTl2NpF8", "space_group": "I-4m2", "property": "magnetic ground state among collinear orders", "method": {"name": "r²SCAN", "program": "dft", "known_error": "On compounds of Ce, Yb and the actinides in our tests, it told rightly whether a magnet has a net moment or is an antiferromagnet in 29 of 41, and gave moments to 30 of 43 that have no magnetic order."}, "notes": ["The moments are spins alone, and a site's is that within a sphere whose radius is about 0.4 of its atom's shortest bond.", "The values with spin–orbit coupling rest on a further run, with no atom moved and the spins started along c. All the others leave it out. A small change in an actinide's spin doesn't show that the coupling matters little.", "A partly filled 5f shell has several states in r²SCAN, and a calculation can end in one that is up to 0.1 eV per atom above the lowest, with another gap and another ranking of the magnetic orders.", "The moments on neptunium are the spins alone, without the orbital moment, which opposes the spin and is usually as large or larger. The real moments on neptunium, and their order, may be quite different, or they may vanish.", "r²SCAN puts the filled 5f levels of neptunium too high and the empty ones too low, so the real gap may be much wider than r²SCAN's, as it was by 1.5 to 2 eV in our tests of three dioxides."], "caution": "Some of these results are doubtful; see the notes after them.", "values": {"magnetic_order": "ferromagnetic", "kind_of_order_is_decided_in_this_method": false, "net_moment_μB_per_formula_unit": 2.0, "magnetisation_T": 0.1, "site_moments_μB": {"Np": 1.83}, "with_spin_orbit": {"sizes_of_spin_moments_μB": {"Np": 1.7}, "net_spin_moment_μB_per_formula_unit": 1.88}, "without_it_on_the_same_k_points": {"sizes_of_spin_moments_μB": {"Np": 1.83}, "net_spin_moment_μB_per_formula_unit": 2.0}, "list_of_orders_from_another_structure_or_filling": [{"order": "parallel spins", "energy_meV_per_magnetic_atom": 0}, {"order": "spins opposed in all of the Np–Np pairs at 6.11 Å and half at 7.47 Å", "energy_meV_per_magnetic_atom": 0.6}, {"order": "spins opposed in none of the Np–Np pairs at 6.11 Å and all at 7.47 Å", "energy_meV_per_magnetic_atom": 1.0}]}, "structure": {"cell": {"a": 6.112, "c": 12.174}, "sites": [["Rb", "2a", 0, 0, 0], ["Tl", "2b", 0, 0, 0.5], ["Tl", "2c", 0, 0.5, 0.25], ["Np", "2d", 0, 0.5, 0.75], ["F", "16j", 0.2066, 0.2926, 0.6455]], "relaxed_in": "r²SCAN", "starting_structure": "a calculated one from the Alexandria database"}, "ground_state": {"method": "r²SCAN", "program": "dft", "energy_above_hull_meV_per_atom": 40}, "notes_on_the_results": {"notes": ["By their coarse meshes of k-points, the list's energies can be several meV off.", "The runs in the list of orders had another structure, spin state or filling of the orbitals than the ground state, so their energies don't measure the coupling of its spins.", "The magnetic order is undecided, since the lowest states are too close to rank with confidence. One of them has opposed spins and no net moment, and the values are for another.", "This is the lowest state found from ten collinear starts. The list's distances and energies, per Np, are from rougher runs with fewer k-points, on one structure close to the final one. With the two compared states relaxed and with the full k-points, the best other state lies 0.5 meV per Np higher. In the rougher runs, an opposed order at +0.6 meV per Np has a gap in r²SCAN that is 0.12 eV wider than parallel spins'.", "Parallel spins gain 158 meV per Np on leaving the crystal's symmetry, under which the electrons share a degenerate level's orbitals equally. That comes from filling some of those orbitals rather than others, together with the distortion, and mostly from the filling if the atoms hardly move.", "Spin–orbit coupling, which the search of orders leaves out, splits an f shell's levels by itself, so the real crystal may gain nothing by distorting.", "A distortion to a lower symmetry strains the crystal by up to 0.2%, which is averaged out in the structure that is given."]}}